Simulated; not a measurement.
{"material": "amorphous SiO₂/largely crystalline HfO₂ with an oxide layer of 75% Gd and 25% Zr", "family": "dipole layers between amorphous silica and largely crystalline hafnia", "design": {"dopant": "Zr", "codopant": "Gd", "share": 75}, "added_cations_1e14_per_cm2": {"Gd": 5.44, "Zr": 1.81}, "method": "Learned potentials made this structure. NEP89 quenched the two films, and PET-MAD relaxed them, and then, with every mass set to 25 u, melted the middle of the stack at 5000 K, held it at 3200 K for 4.5 ps, cooled it to 1400 K in 9 ps and then to 100 K, and relaxed it. r²SCAN in VASP at 420 eV (PAW, Γ point, dipole correction) then relaxed it for up to 12 steps, towards 0.12 eV/Å. Atoms tagged 0 stayed where the potentials put them, and those tagged 2 moved as one body. A threshold shift is the vacuum step of a blank, which is the same stack with a layer of HfO₂, less this stack's. The learned potential is poor for open 4f shells, so it melted Y in place of Gd, and only the DFT relaxation tells the two apart. There Gd is trivalent, with its 4f electrons held in the core, so their levels are left out of the gap. Our DFT code has no PAW file of Eu, Gd or Yb with 4f in the core, so VASP calculated these cells. The undoped ones are our DFT code's.", "check_against_measurements": "This method missed its check: for six elements, differences between mean shifts were 0.32 V off, where 0.25 was allowed and predicting no change gives 0.44. That supports a large change's direction, and not its size. The other quantities are unchecked. Measured with Gd alone, in other stacks: about −0.35 V from a cap of unknown dose, though +0.11 V without the gate's silicon overlayer (Caraveo-Frescas et al., Applied Physics Letters, 2012). No measured shift was compared for Zr.", "limits": "There is no silicon channel, gate metal or fixed charge, and the layer was put at the interface by hand. The potentials have no explicit long-range electrostatics. PET-MAD's energies favour large dipoles more than r²SCAN's do, so it probably exaggerates differences between layers. The slab's free faces can set its gap. The melt's height is fixed by an assumed volume for each oxide, which the added thickness mostly repeats.", "note": "This is one small glass. Its step scatters from glass to glass by 0.6 to 1.2 V, depending on the layer, so only the mean of many is a prediction. A state's shares are of its weight inside VASP's PAW spheres, and another division would give other shares.", "zero_of_the_shifts": "The blank only adds HfO₂ to HfO₂, which should shift nothing, yet its vacuum step lies 0.26 ± 0.05 V from that of the stack with no layer, for an unknown cause. So the zero of these shifts is unsure by about that much, and those from the blank were mostly more negative than the measured ones. This layer's mean shift is negative from the blank and positive from the stack with no layer, so the calculation doesn't show which way it moves a threshold.", "threshold_shift_of_all_cells_V": {"mean": -0.244, "standard_error": 0.07, "cells": 128, "mean_from_the_stack_with_no_layer": 0.021}, "r2SCAN": {"vacuum_step_hafnia_less_silica_eV": -1.673, "slab_gap_eV": 4.359, "highest_filled_state_shares": {"O": 0.96, "Si": 0.0, "Hf": 0.0, "Gd": 0.03, "Zr": 0.0}, "lowest_empty_state_shares": {"O": 0.15, "Si": 0.0, "Hf": 0.85, "Gd": 0.0, "Zr": 0.0}, "threshold_shift_V": 0.397, "largest_force_left_eV_per_angstrom": 0.066, "dopants": {"Gd": {"effective_coordination_number": 5.51, "oxygen_bond_angstrom": 2.282, "share_of_its_oxygens_on_Si": 0.41, "share_of_its_oxygens_on_Hf": 0.59}, "Zr": {"effective_coordination_number": 6.1, "oxygen_bond_angstrom": 2.139, "share_of_its_oxygens_on_Si": 0.29, "share_of_its_oxygens_on_Hf": 0.71}}, "Si_O_Si_bridges": 42, "oxygens_on_one_Si": 12, "O_O_bonds": 0}, "structure_from_the_learned_potentials": {"cell_angstrom": [10.5, 10.5, 30.0], "elements": "O O O O O O Si O Si Si Si O O O O O Si Si Si O O O O O O Si Si Si O O O Si O O O O Si O O O O Si O O O O Si Si O O Si Si O O Si O O O O O Si Si Si Si O O O Si O O O Si O O Hf O O Hf Hf Hf O O O Hf O O O O Hf O O O Hf O O Hf O O O O Hf O Hf O O Hf O O O O O O Hf Hf Hf O Hf Hf O O O Hf Hf O Hf O O O Hf O Hf O O O O O O O O Hf Hf O O Hf O O O Gd O Zr O Gd Gd O O Gd O O O Gd O O Gd Zr O", "tags": "010001100100101110101101100111011110100001101111011100001100000110101010222211121121122122122121222111221222211122111111122211121211212121222211111111111111111111111", "positions_angstrom": [[2.609, 7.785, 8.528], [7.53, 1.24, 12.687], [5.663, 5.964, 8.745], [4.306, 8.141, 6.58], [8.296, 1.01, 6.417], [7.867, 7.636, 14.706], [7.678, 7.771, 13.088], [8.242, 5.737, 7.74], [5.286, 4.387, 8.679], [0.327, 1.958, 15.159], [10.488, 8.053, 6.694], [6.395, 3.799, 7.67], [5.457, 3.539, 10.023], [2.153, 3.563, 5.96], [7.394, 4.518, 11.602], [1.222, 8.002, 10.726], [5.772, 4.254, 11.415], [8.825, 5.439, 6.254], [1.268, 7.245, 9.294], [3.838, 4.085, 8.017], [4.273, 0.923, 10.289], [6.121, 6.56, 16.434], [0.274, 1.742, 6.25], [9.391, 2.548, 14.724], [6.083, 7.502, 12.844], [6.728, 1.001, 6.747], [0.624, 3.317, 6.494], [2.255, 8.438, 11.876], [7.682, 6.802, 10.062], [9.403, 0.481, 10.953], [6.477, 1.127, 8.375], [5.594, 0.323, 9.524], [7.825, 4.943, 14.922], [6.74, 10.358, 10.574], [2.694, 2.243, 11.978], [6.797, 8.0, 7.764], [0.278, 4.276, 9.541], [1.538, 8.068, 6.176], [9.853, 0.628, 8.445], [2.889, 5.972, 6.505], [6.051, 10.086, 6.323], [4.679, 6.739, 12.486], [1.524, 0.734, 10.017], [4.785, 4.361, 5.6], [2.594, 10.077, 11.989], [0.773, 0.46, 14.789], [2.806, 0.977, 11.03], [10.445, 1.165, 9.893], [9.567, 6.902, 5.956], [9.547, 5.052, 10.277], [7.952, 0.106, 11.662], [8.368, 5.752, 11.086], [9.976, 4.324, 5.924], [4.895, 9.647, 8.645], [7.15, 6.618, 8.557], [6.222, 2.207, 5.763], [0.038, 2.794, 10.221], [1.297, 5.611, 9.54], [7.487, 4.775, 5.491], [0.604, 3.731, 8.049], [3.409, 4.463, 6.483], [5.507, 8.925, 7.326], [6.265, 3.812, 6.049], [7.584, 6.353, 15.701], [3.702, 7.763, 11.702], [0.049, 7.833, 8.346], [0.238, 2.114, 16.814], [2.859, 7.511, 6.945], [3.72, 8.996, 15.416], [9.984, 9.557, 6.345], [8.11, 9.198, 12.5], [9.77, 0.587, 6.838], [8.859, 3.636, 22.495], [1.866, 8.887, 22.502], [7.109, 10.3, 22.98], [3.609, 1.241, 24.509], [0.146, 4.914, 20.804], [3.631, 0.91, 18.998], [1.875, 3.447, 20.431], [5.361, 2.388, 24.083], [8.808, 9.941, 18.745], [6.757, 1.057, 16.969], [3.615, 8.932, 24.46], [2.393, 9.944, 14.252], [7.042, 4.701, 20.694], [1.862, 6.165, 22.692], [7.112, 6.491, 24.504], [3.689, 4.226, 16.314], [7.111, 5.05, 22.979], [1.862, 3.637, 22.498], [5.666, 7.103, 19.34], [5.364, 3.634, 22.496], [3.61, 10.3, 22.984], [5.251, 10.015, 18.781], [8.861, 8.884, 22.498], [5.236, 8.782, 20.356], [0.113, 6.491, 24.507], [5.36, 0.913, 22.695], [7.112, 1.242, 24.505], [5.639, 2.528, 15.101], [1.871, 8.934, 20.367], [5.399, 2.098, 18.866], [8.86, 2.388, 24.08], [3.612, 3.682, 24.454], [3.044, 6.895, 17.619], [1.863, 7.636, 24.084], [1.862, 0.914, 22.694], [0.111, 1.242, 24.507], [3.613, 6.489, 24.505], [2.035, 2.351, 18.626], [0.128, 2.331, 20.464], [0.462, 7.689, 19.662], [0.111, 10.301, 22.983], [3.612, 5.05, 22.978], [8.997, 8.736, 20.297], [0.115, 9.993, 20.849], [5.368, 3.388, 20.443], [5.294, 3.065, 17.009], [5.419, 3.375, 12.667], [1.706, 8.257, 13.373], [3.882, 1.384, 16.977], [5.362, 7.637, 24.08], [1.861, 2.387, 24.082], [0.11, 8.933, 24.458], [3.729, 6.089, 19.217], [6.973, 4.04, 17.35], [7.093, 2.063, 20.64], [8.861, 0.912, 22.692], [10.45, 5.849, 18.986], [5.36, 8.885, 22.496], [7.137, 0.753, 18.885], [7.115, 9.655, 20.721], [5.362, 6.162, 22.69], [3.57, 2.249, 20.591], [7.109, 8.933, 24.455], [3.78, 0.823, 14.123], [7.111, 3.684, 24.456], [1.949, 4.898, 18.967], [0.108, 3.684, 24.453], [0.111, 5.052, 22.98], [8.862, 7.637, 24.083], [8.862, 6.164, 22.692], [3.646, 10.113, 20.835], [8.758, 3.232, 20.402], [3.64, 4.776, 20.916], [8.699, 2.067, 18.654], [5.083, 4.622, 18.756], [5.202, 0.24, 15.694], [4.993, 5.642, 11.349], [7.081, 5.756, 18.596], [3.424, 7.619, 20.481], [4.06, 6.81, 15.792], [7.369, 3.038, 13.747], [8.914, 4.553, 18.889], [0.356, 4.92, 17.086], [3.612, 2.954, 13.828], [1.997, 10.148, 18.789], [4.029, 6.012, 13.758], [8.642, 6.628, 12.406], [0.096, 0.915, 18.757], [8.518, 6.268, 17.046], [8.53, 6.951, 19.608], [8.98, 3.77, 16.701], [1.871, 3.631, 17.021], [1.582, 3.018, 14.955]]}, "structure_after_r2SCAN": {"cell_angstrom": [10.5, 10.5, 30.0], "elements": "O O O O O O Si O Si Si Si O O O O O Si Si Si O O O O O O Si Si Si O O O Si O O O O Si O O O O Si O O O O Si Si O O Si Si O O Si O O O O O Si Si Si Si O O O Si O O O Si O O Hf O O Hf Hf Hf O O O Hf O O O O Hf O O O Hf O O Hf O O O O Hf O Hf O O Hf O O O O O O Hf Hf Hf O Hf Hf O O O Hf Hf O Hf O O O Hf O Hf O O O O O O O O Hf Hf O O Hf O O O Gd O Zr O Gd Gd O O Gd O O O Gd O O Gd Zr O", "tags": "010001100100101110101101100111011110100001101111011100001100000110101010222211121121122122122121222111221222211122111111122211121211212121222211111111111111111111111", "positions_angstrom": [[2.609, 7.785, 8.528], [7.59, 1.267, 12.804], [5.663, 5.964, 8.745], [4.306, 8.141, 6.58], [8.296, 1.01, 6.417], [7.943, 7.746, 14.712], [7.711, 7.81, 13.101], [8.242, 5.737, 7.74], [5.286, 4.387, 8.679], [0.427, 2.174, 15.278], [10.488, 8.053, 6.694], [6.395, 3.799, 7.67], [5.494, 3.555, 10.028], [2.153, 3.563, 5.96], [7.443, 4.552, 11.609], [1.285, 8.039, 10.75], [5.829, 4.26, 11.421], [8.825, 5.439, 6.254], [1.276, 7.27, 9.314], [3.838, 4.085, 8.017], [4.222, 0.988, 10.211], [6.131, 6.785, 16.456], [0.274, 1.742, 6.25], [9.477, 2.726, 14.839], [6.115, 7.482, 12.91], [6.728, 1.001, 6.747], [0.624, 3.317, 6.494], [2.294, 8.501, 11.924], [7.684, 6.818, 10.06], [9.348, 0.537, 10.947], [6.477, 1.127, 8.375], [5.565, 0.355, 9.521], [7.845, 5.089, 15.056], [6.672, 10.481, 10.645], [2.715, 2.32, 11.99], [6.797, 8.0, 7.764], [0.284, 4.3, 9.536], [1.538, 8.068, 6.176], [9.853, 0.628, 8.445], [2.889, 5.972, 6.505], [6.051, 10.086, 6.323], [4.713, 6.725, 12.529], [1.489, 0.766, 10.078], [4.785, 4.361, 5.6], [2.687, 10.145, 12.005], [0.894, 0.689, 14.862], [2.806, 1.05, 11.036], [10.413, 1.19, 9.901], [9.567, 6.902, 5.956], [9.579, 5.101, 10.289], [7.925, 0.168, 11.701], [8.398, 5.797, 11.091], [9.976, 4.324, 5.924], [4.895, 9.647, 8.645], [7.15, 6.618, 8.557], [6.222, 2.207, 5.763], [0.006, 2.821, 10.211], [1.31, 5.631, 9.543], [7.487, 4.775, 5.491], [0.604, 3.731, 8.049], [3.409, 4.463, 6.483], [5.507, 8.925, 7.326], [6.265, 3.812, 6.049], [7.607, 6.534, 15.777], [3.724, 7.773, 11.796], [0.049, 7.833, 8.346], [0.348, 2.337, 16.934], [2.859, 7.511, 6.945], [3.743, 9.2, 15.423], [9.984, 9.557, 6.345], [8.094, 9.217, 12.448], [9.77, 0.587, 6.838], [8.914, 3.913, 22.632], [1.921, 9.164, 22.639], [7.164, 10.578, 23.118], [3.664, 1.518, 24.646], [0.205, 5.226, 20.96], [3.693, 1.218, 19.171], [1.944, 3.765, 20.574], [5.416, 2.665, 24.22], [8.827, 10.252, 18.913], [6.777, 1.407, 17.127], [3.669, 9.209, 24.597], [2.445, 10.128, 14.239], [7.105, 5.005, 20.85], [1.917, 6.442, 22.83], [7.167, 6.769, 24.642], [3.763, 4.48, 16.488], [7.166, 5.328, 23.116], [1.916, 3.914, 22.635], [5.736, 7.418, 19.484], [5.419, 3.911, 22.633], [3.665, 10.577, 23.121], [5.316, 10.334, 18.949], [8.916, 9.162, 22.636], [5.291, 9.084, 20.498], [0.167, 6.768, 24.644], [5.414, 1.19, 22.832], [7.166, 1.519, 24.642], [5.659, 2.766, 15.212], [1.927, 9.226, 20.518], [5.44, 2.41, 19.022], [8.915, 2.666, 24.217], [3.667, 3.96, 24.591], [3.148, 7.154, 17.718], [1.918, 7.913, 24.222], [1.916, 1.192, 22.831], [0.165, 1.52, 24.644], [3.668, 6.767, 24.642], [2.117, 2.664, 18.793], [0.186, 2.665, 20.595], [0.521, 8.002, 19.793], [0.166, 10.579, 23.12], [3.666, 5.328, 23.116], [9.044, 9.039, 20.443], [0.163, 10.283, 20.994], [5.418, 3.703, 20.583], [5.374, 3.315, 17.129], [5.496, 3.369, 12.669], [1.735, 8.402, 13.425], [3.932, 1.663, 17.142], [5.417, 7.914, 24.218], [1.916, 2.665, 24.22], [0.165, 9.21, 24.595], [3.797, 6.388, 19.34], [7.015, 4.312, 17.547], [7.149, 2.381, 20.774], [8.916, 1.189, 22.829], [10.526, 6.149, 19.141], [5.414, 9.162, 22.633], [7.18, 1.081, 19.038], [7.165, 9.958, 20.889], [5.417, 6.44, 22.827], [3.634, 2.562, 20.755], [7.163, 9.211, 24.592], [3.803, 1.036, 14.202], [7.166, 3.962, 24.594], [2.012, 5.222, 19.136], [0.163, 3.961, 24.591], [0.166, 5.329, 23.117], [8.917, 7.914, 24.221], [8.917, 6.441, 22.83], [3.704, 10.412, 20.993], [8.816, 3.547, 20.54], [3.703, 5.088, 21.064], [8.744, 2.384, 18.796], [5.142, 4.93, 18.923], [5.201, 0.476, 15.82], [5.039, 5.648, 11.376], [7.145, 6.046, 18.747], [3.478, 7.935, 20.573], [4.059, 6.988, 15.814], [7.439, 3.131, 13.838], [8.993, 4.869, 19.043], [0.424, 5.181, 17.253], [3.64, 3.19, 13.844], [2.088, 10.445, 18.963], [4.057, 5.96, 13.789], [8.677, 6.669, 12.414], [0.155, 1.194, 18.911], [8.525, 6.518, 17.135], [8.608, 7.266, 19.724], [9.032, 3.998, 16.842], [1.944, 3.894, 17.149], [1.649, 3.274, 15.079]]}, "run_times": ["melt and quench of 2 cells with the learned potential PET-MAD, 64 runs (165 atoms): 2,067 to 12,737 s each on 4 vCPUs (AMD EPYC, Intel Xeon).", "r²SCAN relaxation in VASP, 128 runs (165 atoms): 1,001 to 4,158 s each on 16 vCPUs (AMD EPYC, Intel Xeon).", "HSE06 single point in VASP, 4 runs (165 atoms): 1,374 to 1,859 s each on 16 vCPUs (AMD EPYC, Intel Xeon)."]}